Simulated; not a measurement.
{"formula": "Y3Ga9Al2", "space_group": "Immm", "property": "plasma frequency and Fermi velocity", "method": {"name": "r²SCAN", "program": "The DFT code and BoltzTraP2 26.3.1", "known_error": "In our tests on 28 metals, its plasma frequencies missed the measured ones by 13% in the median and were mostly too high, most of all in the magnets Fe and FeSn, at 1.7 and 2.6 times the measured."}, "notes": ["BoltzTraP2 interpolated the bands from 14716 irreducible k-points. The sums over the Fermi surface are at 300 K, without spin–orbit coupling. The plasma frequency is Drude's, unscreened. All electrons are taken to have one mean free path λ, which isn't calculated. Correlations that make electrons heavier are left out."], "values": {"plasma_frequency_eV": 4.35, "rms_fermi_velocity_1e5_m_per_s": 7.39, "resistivity_times_mean_free_path_1e-16_ohm_m2": 20.7, "lowest_plasma_frequency_eV": 3.58, "highest_plasma_frequency_eV": 5.0, "resistivity_times_mean_free_path_along_best_axis_1e-16_ohm_m2": 16.6, "resistivity_times_mean_free_path_along_worst_axis_1e-16_ohm_m2": 27.9}, "structure": {"cell": {"a": 4.158, "b": 9.796, "c": 12.888}, "sites": [["Y", "2a", 0, 0, 0], ["Y", "4i", 0, 0, 0.3206], ["Ga", "2d", 0.5, 0, 0.5], ["Ga", "8l", 0, 0.2743, 0.1387], ["Ga", "8l", 0, 0.3726, 0.3325], ["Al", "4h", 0, 0.2209, 0.5]], "relaxed_in": "r²SCAN", "starting_structure": "a calculated one from the Alexandria database"}, "ground_state": {"method": "r²SCAN", "program": "dft", "energy_above_hull_meV_per_atom": 31, "magnetic_order": "none"}, "notes_on_the_results": {"notes": ["The plasma frequency is 5.00 eV along c, 4.34 along b and 3.58 along a, with a root mean square of 4.35. On their own k-mesh, these sums have 0.25 states per eV and atom at the Fermi level.", "The resistivity times λ is 16.6 × 10⁻¹⁶ Ω m² along c, 20.3 along b and 27.9 along a, with a harmonic mean of 20.7."]}, "run_times": {"this_property": ["r²SCAN single point with band energies, 23 runs (14 atoms, 160 k-points): from 10 s (bands at 54 k-points) to 98 s (bands at 2,102 k-points) on 16 vCPUs (AMD EPYC), summing to 18 min.", "BoltzTraP2, band interpolation and Boltzmann transport, 5 runs (14 atoms, 6 bands): from 5 s (54 irreducible k-points) to 30 s (2,392 irreducible k-points) on 4 vCPUs (Intel Xeon), summing to 58 s.", "BoltzTraP2, band interpolation and Boltzmann transport, 2 runs (14 atoms, 6 bands): 3.2 min (6,538 irreducible k-points) and 16 min (14,716 irreducible k-points) on 32 vCPUs.", "Together these used 15 vCPU-hours."]}}